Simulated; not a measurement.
{"formula": "SrSe", "space_group": "Fm-3m", "property": "the elastic constants, and the bulk, shear and Young's moduli", "method": {"name": "small strains, starting from the crystal as relaxed in revPBE", "program": "our DFT code", "run_in": "revPBE", "as_run": ["Our DFT code strained the relaxed crystal, in revPBE."], "in_general": "The cell is strained slightly along each independent direction, its atoms are relaxed, and the elastic constants are read from the stresses, in the ground state's own method and magnetic order. The moduli are Hill's means for a dense polycrystal at 0 K. They say how a perfect crystal gives at first, and nothing of when it yields or breaks. Our DFT code, VASP or ABINIT gives the forces and stresses, and our own scripts fit the constants to them. Outside our DFT code they also relax the atoms, and they correct VASP's stress for its cutoff."}, "notes": ["Our DFT code strained the relaxed crystal, in revPBE."], "values": {"bulk_modulus_in_GPa": 38, "shear_modulus_in_GPa": 25, "Young's_modulus_in_GPa": 62}, "structure": {"cell": {"a": 6.362}, "sites": [["Sr", "4a", 0, 0, 0], ["Se", "4b", 0.5, 0.5, 0.5]], "relaxed_in": "revPBE", "starting_structure": "a measured one from the Crystallography Open Database"}, "notes_on_the_results": {"notes": ["Elastic constants in GPa (atoms relaxed under strains of about 1%): C₁₁ = 82.9, C₁₂ = 15.1, C₄₄ = 21.0.", "A polycrystal, by Hill's mean: bulk modulus 37.7 GPa, shear modulus 25.5 GPa, Young's modulus 62.4 GPa, Poisson's ratio 0.22."]}, "run_times": {"this_calculation": ["Our DFT code, revPBE relaxation in a fixed cell for the elastic constants, 2 runs (2 atoms, 7×7×7 k-mesh, 1 step): 3 s each on 4 vCPUs (Intel Xeon)."]}}